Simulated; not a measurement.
{"material": "P6₃/mmc Zr₃Al₃C₅(0001) on P6₃/mmc Ti₂AlN(0001)", "family": "joints between two conductors", "design": {"substrate": "Ti2AlN", "film": "Zr3Al3C5", "fit": 1}, "method": "One abrupt interface between two stoichiometric slabs in vacuum, at 0 K, with the film strained to the substrate. Indices are on the axes of each space group's standard setting. Each crystal was relaxed beforehand in r²SCAN+rVV10 in VASP. The learned potential PET-MAD ranked its faces and endings, and with D3 chose the arrangement, and but for magnetic metals and some other magnets set the film's thinning and inner displacements and each slab's far face, which DFT holds as they are. r²SCAN+rVV10 in our DFT code (PAW, 480 eV, dipole correction) relaxed up to 6 Å on each side of the interface, and the same atoms of each slab alone, for up to three pairs of endings. The values are those of the pair with the highest work of separation less the cost of its two cuts, which is the potential's less what the bare slabs gain in DFT.", "check_against_measurements": {"summary": "The works were compared with published values for 30 pairs. The 6 pairs of solid elements, whose values rest on estimated surface energies, were 0.27 J/m² off (root mean square), but the 24 of a metal on a carbide, nitride or boride, mostly measured as liquid drops and then raised by 28% (the median by which the solid metals' calculated surface energies exceed their liquids' measured surface tensions), were 1.3 J/m² too high on average, and their differences hardly beat predicting none (1.15 against 1.26 J/m²). The work functions of 41 faces, nearly all of elements, were 0.31 eV off, and 0.11 eV too low on average. Works between other compounds, and the distance, are unchecked. About a fifth of the library was added after this comparison: most of its magnets, ordered alloys and semimetals, every crystal of over 24 atoms, and those with Pr, Nd or a noble gas.", "properties": {"work of separation": {"bar": "missed, with an error in a change of 1.18 J/m², against a bar of 0.45 and 1.44 for predicting no change", "least_change_taken_as_resolved": "1.45 J/m²"}, "contact potential": {"bar": "missed, with an error in a change of 0.41 eV, against a bar of 0.30 and 0.82 for predicting no change", "least_change_taken_as_resolved": "0.45 eV"}}}, "warnings": ["Nothing tests how far the two crystals would react in time, or whether this interface could be grown. Other faces, endings or oxygen contents can give very different values."], "caution": "Some of these results are doubtful; see the notes after them.", "substrate": {"formula": "Ti2AlN", "space_group": "P6_3/mmc", "lattice_lengths_A": [2.975, 2.975, 13.605], "face": "(0001)", "cells_in_the_ending": 1, "outer_planes_before_relaxing": "Ti, N at 1.2 Å, Ti at 2.3 Å", "on_the_relaxed_bare_face": "each element's outermost atom lies at a depth of 0.0 Å for Ti, 1.1 Å for N and 4.5 Å for Al", "bare_work_function_eV": 4.87}, "film": {"formula": "Zr3Al3C5", "space_group": "P6_3/mmc", "lattice_lengths_A": [3.344, 3.344, 27.586], "face": "(0001)", "cells_in_the_ending": 1, "outer_planes_before_relaxing": "AlC, Al at 2.0 Å, C at 2.7 Å", "on_the_relaxed_bare_face": "each element's outermost atom lies at a depth of 0.0 Å for Al, 0.2 Å for C and 4.4 Å for Zr", "note": "The lattice lengths are the unstrained crystal's, and the bare levels the strained film's.", "bare_work_function_eV": 4.56}, "fit": "7 cells of Zr₃Al₃C₅(0001) on 9 of Ti₂AlN(0001), with [1-540] along [11-20], in 69.0 Å² and 149 atoms; the film is strained by +0.9% and +0.9% in the plane and −0.4% along its normal", "values": {"work_of_separation_J_per_m2": 3.31, "shortest_distance_across_A": 2.18, "contact_potential_eV": -0.32}, "standard_errors": {"work_of_separation_J_per_m2": 0.03, "contact_potential_eV": 0.89, "shortest_distance_across_A": 0.24}, "definitions": {"work_of_separation_J_per_m2": "The energy to part the interface into two relaxed slabs, with the film still strained.", "shortest_distance_across_A": "The shortest distance between an atom of the substrate and one of the film.", "contact_potential_eV": "The film's work function less the substrate's, on the bare faces that join.", "standard_errors": "Rough allowances for tied endings, a field in a slab, charge in r²SCAN's bands or a semimetal's gap on the k-mesh. They aren't statistical, and leave out the method's own error."}, "search": ["the learned potential PET-MAD, with D3's dispersion, relaxed 64 placings of 4 pairs of endings, and has a work of separation of 3.81 J/m² for this one", "Ti₂AlN ends, before relaxing and in one cell of its face, in Ti, N at 1.2 Å, Ti at 2.3 Å", "Zr₃Al₃C₅ ends, before relaxing and in one cell of its face, in AlC, Al at 2.0 Å, C at 2.7 Å"], "other_endings": ["in the same DFT with Zr₃Al₃C₅ ending in Al, C at 0.7 Å, Zr at 2.3 Å, which ranks 0.07 J/m² behind: contact potential −2.10 eV and work of separation 3.26 J/m², with a bare work function of 2.77 eV for Zr₃Al₃C₅ and Al–Ti nearest across (its joined cell's furthest atom, of Ti, moved 0.17 Å)", "another pair of endings ties with the first, in this ranking or in the potential's alone, so its values could have come first"], "bonding": "shortest distance across 2.18 Å (C–Ti, the film's atom first); contacts within 1.17 times their covalent radii and 0.7 Å of both atoms' shortest: C–Ti 18.8 per nm² at 2.18–2.72 Å, Al–Ti 14.5 per nm² at 2.50–2.83 Å", "structure": {"cell_A": [[8.925, 0.0, 0.0], [-4.463, 7.73, 0.0], [0.0, 0.0, 38.4]], "symbols": "Al Ti N Ti Al Ti N Ti Al Ti N Ti Al Ti N Ti Al Ti N Ti Al Ti N Ti Al Ti N Ti Al Ti N Ti Al Ti N Ti Al Ti N Ti Al Ti N Ti Al Ti N Ti Al Ti N Ti Al Ti N Ti Al Ti N Ti Al Ti N Ti Al Ti N Ti Al Ti N Ti Al C Zr C Zr C Zr C Al Al C Al C Zr C Zr C Zr C Al Al C Al C Zr C Zr C Zr C Al Al C Al C Zr C Zr C Zr C Al Al C Al C Zr C Zr C Zr C Al Al C Al C Zr C Zr C Zr C Al Al C Al C Zr C Zr C Zr C Al Al C", "substrate_atoms": 72, "positions_from_the_learned_potential_A": [[0.0, 1.71, 6.73], [1.49, 0.86, 8.96], [8.92, 0.0, 10.13], [-0.0, 1.72, 11.29], [1.49, 0.86, 13.5], [-0.01, 1.69, 15.71], [4.45, 7.7, 16.89], [1.5, 0.81, 17.98], [-1.49, 4.29, 6.73], [-0.0, 3.43, 8.96], [7.44, 2.58, 10.13], [-1.49, 4.29, 11.29], [-0.0, 3.44, 13.5], [-1.47, 4.3, 15.74], [-1.46, 2.58, 16.9], [0.07, 3.4, 17.99], [-2.97, 6.87, 6.73], [-1.49, 6.01, 8.96], [5.95, 5.15, 10.13], [-2.98, 6.87, 11.29], [-1.49, 6.01, 13.5], [-2.97, 6.85, 15.74], [-2.96, 5.16, 16.9], [-1.49, 6.01, 18.25], [2.98, 1.71, 6.73], [4.46, 0.86, 8.96], [2.97, 0.0, 10.13], [2.97, 1.72, 11.29], [4.46, 0.86, 13.5], [2.97, 1.72, 15.7], [-1.49, 7.71, 16.9], [4.45, 0.93, 17.99], [1.49, 4.29, 6.73], [2.97, 3.43, 8.96], [1.49, 2.58, 10.13], [1.49, 4.29, 11.29], [2.98, 3.44, 13.5], [1.49, 4.29, 15.7], [1.49, 2.55, 16.84], [2.97, 3.43, 18.07], [0.0, 6.87, 6.73], [1.49, 6.01, 8.96], [-0.0, 5.15, 10.13], [-0.0, 6.87, 11.29], [1.49, 6.01, 13.5], [-0.01, 6.87, 15.74], [-0.02, 5.16, 16.9], [1.44, 6.02, 17.98], [5.95, 1.71, 6.73], [7.44, 0.86, 8.96], [5.95, 0.0, 10.13], [5.95, 1.72, 11.29], [7.44, 0.86, 13.5], [5.97, 1.72, 15.71], [5.93, 0.02, 16.9], [7.44, 0.86, 18.03], [4.46, 4.29, 6.73], [5.95, 3.43, 8.96], [4.46, 2.58, 10.13], [4.46, 4.29, 11.29], [5.95, 3.44, 13.5], [4.46, 4.29, 15.7], [4.47, 2.59, 16.83], [5.98, 3.47, 17.98], [2.98, 6.87, 6.73], [4.46, 6.01, 8.96], [2.97, 5.15, 10.13], [2.97, 6.87, 11.29], [4.46, 6.01, 13.5], [2.96, 6.88, 15.71], [2.95, 5.15, 16.84], [4.4, 5.96, 17.99], [-1.5, 6.01, 31.67], [-0.23, 7.48, 31.25], [2.32, 0.12, 29.46], [-1.5, 6.0, 28.27], [-0.23, 7.48, 26.87], [2.32, 0.12, 25.49], [-1.5, 6.01, 24.3], [-0.19, 7.47, 22.52], [2.37, 0.13, 22.06], [-0.12, 7.44, 20.32], [2.42, 0.13, 19.96], [0.41, 0.48, 31.67], [1.69, 1.96, 31.25], [-0.23, 2.32, 29.46], [0.41, 0.48, 28.27], [1.69, 1.96, 26.87], [-0.23, 2.33, 25.49], [0.42, 0.49, 24.3], [1.69, 1.94, 22.59], [-0.19, 2.33, 22.09], [1.73, 1.98, 20.32], [-0.22, 2.25, 19.93], [4.24, 4.9, 31.67], [-3.41, 6.37, 31.25], [3.6, 6.74, 29.46], [4.23, 4.9, 28.27], [-3.42, 6.37, 26.87], [3.6, 6.74, 25.49], [4.23, 4.9, 24.31], [-3.42, 6.41, 22.52], [3.58, 6.72, 22.09], [-3.43, 6.49, 20.33], [3.53, 6.78, 19.93], [6.79, 2.69, 31.67], [-0.86, 4.16, 31.25], [6.15, 4.53, 29.46], [6.78, 2.69, 28.27], [-0.86, 4.17, 26.87], [6.15, 4.53, 25.49], [6.78, 2.7, 24.3], [-0.89, 4.15, 22.52], [6.12, 4.57, 22.06], [-0.95, 4.11, 20.32], [6.09, 4.62, 19.96], [1.69, 7.11, 31.67], [7.42, 0.85, 31.25], [5.51, 1.22, 29.46], [1.68, 7.11, 28.27], [7.42, 0.85, 26.87], [5.51, 1.22, 25.49], [1.68, 7.1, 24.3], [7.43, 0.86, 22.56], [5.5, 1.26, 22.09], [7.43, 0.85, 20.51], [5.58, 1.27, 19.93], [1.05, 3.8, 31.67], [2.32, 5.27, 31.25], [0.41, 5.64, 29.46], [1.05, 3.8, 28.27], [2.32, 5.27, 26.87], [0.41, 5.64, 25.49], [1.05, 3.8, 24.31], [2.3, 5.28, 22.59], [0.4, 5.6, 22.06], [2.32, 5.22, 20.32], [0.38, 5.55, 19.96], [3.6, 1.59, 31.67], [4.87, 3.06, 31.25], [2.96, 3.43, 29.46], [3.6, 1.59, 28.27], [4.87, 3.06, 26.87], [2.96, 3.43, 25.49], [3.6, 1.59, 24.31], [4.89, 3.08, 22.59], [2.96, 3.43, 22.13], [4.83, 3.09, 20.31], [2.96, 3.43, 20.16]], "relaxed_positions_A": [[0.0, 1.71, 6.73], [1.49, 0.86, 8.96], [8.92, 0.0, 10.13], [-0.0, 1.72, 11.29], [1.49, 0.86, 13.5], [-0.0, 1.69, 15.74], [4.45, 7.69, 16.92], [1.51, 0.78, 18.0], [-1.49, 4.29, 6.73], [-0.0, 3.43, 8.96], [7.44, 2.58, 10.13], [-1.49, 4.29, 11.29], [0.0, 3.44, 13.5], [-1.47, 4.3, 15.74], [-1.45, 2.58, 16.92], [0.09, 3.41, 18.04], [-2.97, 6.87, 6.73], [-1.49, 6.01, 8.96], [5.95, 5.15, 10.13], [-2.98, 6.87, 11.29], [-1.49, 6.01, 13.5], [-2.97, 6.84, 15.74], [-2.97, 5.16, 16.92], [-1.49, 6.02, 18.31], [2.98, 1.71, 6.73], [4.46, 0.86, 8.96], [2.97, 0.0, 10.13], [2.97, 1.72, 11.29], [4.46, 0.86, 13.5], [2.99, 1.72, 15.72], [-1.48, 7.71, 16.91], [4.44, 0.95, 18.04], [1.49, 4.29, 6.73], [2.97, 3.43, 8.96], [1.49, 2.58, 10.13], [1.49, 4.29, 11.29], [2.98, 3.44, 13.5], [1.49, 4.28, 15.72], [1.5, 2.55, 16.84], [2.97, 3.44, 18.08], [0.0, 6.87, 6.73], [1.49, 6.01, 8.96], [-0.0, 5.15, 10.13], [-0.0, 6.87, 11.29], [1.49, 6.01, 13.5], [-0.03, 6.88, 15.74], [-0.02, 5.15, 16.91], [1.41, 6.02, 18.0], [5.95, 1.71, 6.73], [7.44, 0.86, 8.96], [5.95, 0.0, 10.13], [5.95, 1.72, 11.29], [7.44, 0.86, 13.5], [5.97, 1.72, 15.73], [5.92, 0.03, 16.91], [7.43, 0.85, 18.08], [4.46, 4.29, 6.73], [5.95, 3.43, 8.96], [4.46, 2.58, 10.13], [4.46, 4.29, 11.29], [5.95, 3.44, 13.5], [4.46, 4.3, 15.72], [4.48, 2.6, 16.84], [6.0, 3.49, 18.0], [2.98, 6.87, 6.73], [4.46, 6.01, 8.96], [2.97, 5.15, 10.13], [2.97, 6.87, 11.29], [4.46, 6.01, 13.5], [2.96, 6.89, 15.73], [2.94, 5.15, 16.84], [4.39, 5.95, 18.04], [-1.5, 6.02, 31.76], [-0.22, 7.49, 31.34], [2.33, 0.13, 29.56], [-1.5, 6.02, 28.36], [-0.22, 7.49, 26.97], [2.33, 0.13, 25.59], [-1.5, 6.02, 24.37], [-0.19, 7.47, 22.68], [2.38, 0.17, 22.11], [-0.12, 7.43, 20.33], [2.43, 0.16, 20.04], [0.42, 0.5, 31.76], [1.69, 1.97, 31.34], [-0.22, 2.34, 29.56], [0.41, 0.49, 28.36], [1.69, 1.97, 26.97], [-0.22, 2.34, 25.59], [0.42, 0.5, 24.38], [1.7, 1.96, 22.79], [-0.17, 2.35, 22.14], [1.73, 2.01, 20.26], [-0.24, 2.28, 20.02], [4.24, 4.91, 31.76], [-3.41, 6.38, 31.34], [3.6, 6.75, 29.56], [4.24, 4.91, 28.36], [-3.41, 6.39, 26.97], [3.6, 6.75, 25.59], [4.23, 4.91, 24.4], [-3.4, 6.42, 22.68], [3.59, 6.7, 22.14], [-3.4, 6.5, 20.33], [3.57, 6.8, 20.02], [6.79, 2.71, 31.76], [-0.86, 4.18, 31.34], [6.15, 4.54, 29.56], [6.79, 2.7, 28.36], [-0.86, 4.18, 26.97], [6.15, 4.55, 25.59], [6.78, 2.72, 24.38], [-0.88, 4.16, 22.68], [6.1, 4.56, 22.11], [-0.96, 4.12, 20.33], [6.08, 4.62, 20.04], [1.69, 7.12, 31.76], [7.43, 0.86, 31.34], [5.51, 1.23, 29.56], [1.69, 7.12, 28.36], [7.43, 0.86, 26.97], [5.51, 1.23, 25.59], [1.68, 7.12, 24.38], [7.43, 0.86, 22.67], [5.48, 1.27, 22.14], [7.43, 0.86, 20.58], [5.58, 1.24, 20.02], [1.05, 3.81, 31.76], [2.33, 5.28, 31.34], [0.41, 5.65, 29.56], [1.05, 3.81, 28.36], [2.33, 5.28, 26.97], [0.41, 5.65, 25.59], [1.05, 3.81, 24.4], [2.32, 5.28, 22.79], [0.43, 5.59, 22.11], [2.35, 5.22, 20.25], [0.4, 5.54, 20.04], [3.6, 1.6, 31.76], [4.88, 3.07, 31.34], [2.96, 3.44, 29.56], [3.6, 1.6, 28.36], [4.88, 3.07, 26.97], [2.96, 3.44, 25.59], [3.6, 1.61, 24.4], [4.89, 3.08, 22.79], [2.97, 3.44, 22.18], [4.82, 3.08, 20.26], [2.97, 3.44, 20.25]], "largest_force_eV_per_A": 0.039}, "notes_on_the_results": {"warnings": ["Zr₃Al₃C₅ has few states at its Fermi level, which its faces, strain or doping can therefore move, and it's calculated without spin–orbit coupling."]}, "run_times": ["structure search with the learned potential PET-MAD and D3 (149 atoms): 330 s on 16 vCPUs (AMD EPYC).", "r²SCAN+rVV10 relaxation of a slab in our DFT code, 5 runs (72 to 149 atoms): 44 to 271 s each on 16 vCPUs (AMD EPYC, Intel Xeon).", "r²SCAN+rVV10 single point of a slab in our DFT code, 2 runs (149 atoms): 406 to 667 s each on 60 vCPUs (Intel Xeon).", "r²SCAN+rVV10 single point of a slab in our DFT code, 3 runs (72 to 77 atoms): 175 to 204 s each on 16 vCPUs (AMD EPYC)."]}